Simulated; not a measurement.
{"formula": "NaCa2GaF8", "space_group": "Cmmm", "property": "relaxed structure and formation energy", "method": {"name": "r²SCAN", "program": "dft", "known_error": "On oxides and halides in our tests, it missed measured formation enthalpies by 0.07 eV per atom and volumes by 1% on average. Its competing phases and elements may have used any of our builds. Put on one zero, their energies agreed within 0.13 meV per atom in nine of ten, but about one magnetic run in fifty ended in another state."}, "notes": ["A learned potential took the relaxation's first steps, and DFT finished it. No distortion of lower symmetry was looked for, except any that an order of spins or orbitals brings, so the crystal may be unstable against one.", "The hull is built from a list of measured and predicted phases of these elements, in the same method. Most of those were relaxed by a learned potential and then loosely by DFT, which in a few left the potential's cell as it was.", "A label such as F1 counts that element's sites, in the structure's order.", "The formation energy is relative to bcc Na, fcc Ca, α-Ga and F₂ molecules.", "Our list of phases has no other structure of this formula, so none was compared.", "The gap of a halide in r²SCAN is typically 25 to 35% too narrow, by our tests."], "values": {"formation_energy_eV_per_atom": -3.567, "energy_above_hull_meV_per_atom": 47, "cohesive_energy_eV_per_atom": 4.83, "band_gap_eV": 7.18, "gap_is_direct": false, "least_direct_gap_eV": 7.2, "density_g_per_cm3": 3.18, "volume_Å3_per_atom": 14.13, "magnetic_order": "none", "dimensions_of_bonding": 3, "is_polar": false, "nearest_neighbours_Å": {"Ga–F": 1.89, "Na–F": 2.14, "Ca–F": 2.19}, "neighbours": {"Na": "6 F (2 at 2.14 and 4 at 2.44 Å, the nearest two 180° apart)", "Ca": "6 F (2 at 2.19, 2 at 2.26 and 2 at 2.31 Å) [CaF₆ octahedron, angles 75 to 100°]", "Ga": "6 F (4 at 1.89 and 2 at 1.93 Å) [GaF₆ octahedron, angles 86 to 94°]", "F1": "1 Na at 2.14 Å and 2 Ca at 2.19 Å", "F2": "1 Ga at 1.93 Å and 2 Ca at 2.31 Å", "F3": "1 Ga at 1.89 Å, 1 Ca at 2.26 Å and 1 Na at 2.44 Å"}, "shortest_distances_of_other_pairs_Å": {"Ca–Ca": 3.44, "Na–Ga": 3.46, "Ca–Ga": 3.88, "Na–Ca": 3.89}, "lowest_mixture_of_other_formulas": [{"formula": "NaCaGaF6", "space_group": "P2_12_12_1", "share_of_atoms": 0.75, "formation_energy_eV_per_atom": -3.404, "structure_is_by_analogy": true}, {"formula": "CaF2", "space_group": "Fm-3m", "share_of_atoms": 0.25, "formation_energy_eV_per_atom": -4.245, "structure_is_from": "the Materials Project"}], "energy_above_that_mixture_meV_per_atom": 47}, "structure": {"cell": {"a": 6.955, "b": 7.047, "c": 6.918}, "sites": [["Na", "2a", 0, 0, 0], ["Ca", "4l", 0, 0.5, 0.2512], ["Ga", "2d", 0, 0, 0.5], ["F", "4g", 0.3074, 0, 0], ["F", "4h", 0.2775, 0, 0.5], ["F", "8n", 0, 0.183, 0.3002]], "relaxed_in": "r²SCAN", "before_relaxation": {"source": "a calculated one from the Alexandria database", "space_group": "Cmmm", "cell": {"a": 7.07, "b": 7.141, "c": 7.005}, "sites": [["Na", "2a", 0, 0, 0], ["Ca", "4l", 0, 0.5, 0.2522], ["Ga", "2d", 0, 0, 0.5], ["F", "4g", 0.309, 0, 0], ["F", "4h", 0.2783, 0, 0.5], ["F", "8n", 0, 0.1835, 0.2994]]}}, "notes_on_the_results": {"notes": ["Through its 6 F, Na shares edges with 2 Ga, and corners with 8 Ca. Through its 6 F, Ca shares edges with 2 Ca, and corners with 4 Na and 4 Ga. Through its 6 F, Ga shares edges with 2 Na, and corners with 8 Ca.", "No moments survive from a start with parallel spins.", "The band gap is indirect, from the zone-boundary point k = (0, 1, 0) to Γ. The least direct gap lies at Γ. Here k is in the reciprocal axes of the conventional cell."]}, "run_times": {"relaxation_and_ground_state": ["The learned potential PET-MAD, first guess at the structure, which DFT may not use (12 atoms): 12 s on 4 vCPUs (AMD EPYC).", "r²SCAN single point, 2 runs (12 atoms): 19 s (72 k-points, spin-polarised) and 20 s (216 k-points) on 4 vCPUs (Intel Xeon).", "r²SCAN relaxation (12 atoms, 72 k-points, 5 steps): 20 s on 4 vCPUs (Intel Xeon).", "r²SCAN single point with band energies, 2 runs (12 atoms, 72 k-points): 18 s (bands at 27 k-points) and 28 s (bands at 79 k-points) on 4 vCPUs (Intel Xeon).", "Together these used 7.8 vCPU-minutes."]}}